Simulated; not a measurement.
{"material": "MgCu2", "structure_type": "space group Fd-3m", "space_group": "Fd-3m (227)", "method": "Plane-wave PAW DFT, on a perfect, fully ordered crystal. r²SCAN, PBEsol and RPBE each relaxed it at 0 K within its space group, and searched its primitive cell for a lower electronic or magnetic state. Each keeps its own lattice. The main method is r²SCAN, whose lattice and moments any further method takes, with no such search. Spin–orbit coupling is left out unless it's named. The linearised Boltzmann equation was solved with harmonic phonons and their couplings from density-functional perturbation theory. It leaves out thermal expansion, anharmonicity, defects, and scattering by other electrons or by spins. A mean resistivity is that of the mean conductivity. A mean free path is the Fermi surface's ρλ over the resistivity, unless it's weighted by the current.", "lab_check": "This method missed its lab check. At room temperature the main method differed from the measured phonon-limited resistivities of 10 compounds by a factor of 1.6 on average (7 too low). Studies of one compound can differ by 70%. It differed from 16 less certain values, most of which include defects' resistance, by a factor of 1.9 on average (15 too low).", "conventional_cell_by_method": {"r²SCAN": {"a_A": 6.957}, "PBEsol": {"a_A": 6.9354}, "RPBE": {"a_A": 7.1284}}, "primitive_cell_in_r²SCAN": {"vectors_A": [[0.0, 3.4785, 3.4785], [3.4785, 0.0, 3.4785], [3.4785, 3.4785, 0.0]], "fractional_sites": [["Mg", 0.75, 0.75, 0.75], ["Mg", 0.5, 0.5, 0.5], ["Cu", 0.125, 0.125, 0.125], ["Cu", 0.125, 0.125, 0.625], ["Cu", 0.125, 0.625, 0.125], ["Cu", 0.625, 0.125, 0.125]]}, "by_method": {"r²SCAN": {"resistivity_uohm_cm": {"295 K": 4.48, "373 K": 5.81, "673 K": 11.0}, "at_295_K": {"mean_free_path_nm": 17.8, "current_weighted_mean_free_path_nm": 19.6}, "on_the_0_K_Fermi_surface": {"electron_phonon_coupling": 0.253, "transport_coupling": 0.243, "log_mean_phonon_meV": 16.7, "squared_plasma_energy_eV2": 60.0}}, "PBEsol": {"resistivity_uohm_cm": {"295 K": 4.41, "373 K": 5.68, "673 K": 10.7}, "at_295_K": {"mean_free_path_nm": 18.3, "current_weighted_mean_free_path_nm": 20.2}, "on_the_0_K_Fermi_surface": {"electron_phonon_coupling": 0.239, "transport_coupling": 0.226, "log_mean_phonon_meV": 16.9, "squared_plasma_energy_eV2": 56.2}}, "RPBE": {"resistivity_uohm_cm": {"295 K": 4.56, "373 K": 5.95, "673 K": 11.4}, "at_295_K": {"mean_free_path_nm": 18.7, "current_weighted_mean_free_path_nm": 20.3}, "on_the_0_K_Fermi_surface": {"electron_phonon_coupling": 0.226, "transport_coupling": 0.213, "log_mean_phonon_meV": 16.2, "squared_plasma_energy_eV2": 54.4}}}, "mean_resistivity_at_295_K": {"range_across_methods_as_percent_of_their_mean": 3.5, "over_copper's_in_the_same_functional": {"r²SCAN": 2.7, "PBEsol": 2.72, "RPBE": 2.45}}, "convergence_in_r²SCAN_at_295_K": {"meshes": {"electrons": [16, 16, 16], "phonons": [4, 4, 4], "scattering": [16, 16, 16]}, "compared_with": "only a scattering mesh of half the divisions", "largest_change_of_the_resistivity_along_an_axis_percent": -1.1}, "run_times": ["r²SCAN relaxation of the crystal, with a search for lower electronic states, in the DFT code (6 atoms): 28 s on 32 vCPUs (AMD EPYC).", "PBEsol relaxation of the crystal, with a search for lower electronic states, in the DFT code (6 atoms): 20 s on 32 vCPUs (AMD EPYC).", "RPBE relaxation of the crystal, with a search for lower electronic states, in the DFT code (6 atoms): 35 s on 32 vCPUs (AMD EPYC).", "r²SCAN phonons and phonon-limited resistivity, in the DFT code, 2 runs (6 atoms): 503 to 683 s each on 32 vCPUs (AMD EPYC).", "PBEsol phonons and phonon-limited resistivity, in the DFT code, 2 runs (6 atoms): 322 to 358 s each on 32 vCPUs (AMD EPYC).", "RPBE phonons and phonon-limited resistivity, in the DFT code, 2 runs (6 atoms): 376 to 397 s each on 32 vCPUs (AMD EPYC)."]}